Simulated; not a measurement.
{"film": "amorphous In₂O₃", "defect": "an oxygen vacancy", "method": "Plane-wave PAW DFT in VASP 6.6.1, with the potentials In_d, Ga_d_GW, Zn, O and H, at 450 eV, in a periodic amorphous cell of about 72 metal atoms, made self-consistent at the one k-point (¼, ¼, ¼). Each run begins with a rough one in PBEsol, which in a charged cell gives a BRMIX warning, as it starts from neutral atoms. Every run is a single point at a structure that r²SCAN relaxed in our DFT code, in a cell that a learned potential had quenched. A defect's structure is a minimum from a search about one site. It needn't be the lowest there, nor its charge the stable one. The cell has one defect for about 100 O, and a uniform background cancels any charge. Its O are matched to the perfect film's by the least movement, which also names any vacant site, and a distance from the defect is from the nearest of that site and its H. r²SCAN and LAK are meta-GGAs, and HSE06 is a screened hybrid. A quadrupole coupling, as NMR sees it, is C_Q = eQV_zz/h, where V_zz is the largest principal value in size of the electric field gradient at the nucleus, with the atoms at rest and no spin. η is that tensor's asymmetry, from 0 to 1, and near 1 the sign of C_Q means little. Q is 2.85783 for ²H, −25.58 for ¹⁷O, 772 for ¹¹⁵In, 107 for ⁷¹Ga and 122 for ⁶⁷Zn, in mb (Pyykkö, Mol. Phys. 116, 1328, 2018), the last good to 8%. The cores are frozen, so their polarisation is left out. The atoms described are any H, any hydroxyl's O, the nearest metal to any H on metal and, where electrons are trapped, the nearby metal or pair of metals whose spheres gain most s electrons in r²SCAN. Beside an H, those must also match the metals that hold the electrons in our DFT code. If that leaves no O or no metal, the most changed one is added, which is that within 4 Å whose 1s level the defect moves most, up or down. In, Ga and Zn count as bonded to O within 2.65, 2.35 and 2.5 Å, and to H within 2.45, 2.2 and 2.25, and H to O within 1.3.", "film's_making": "The film is modelled by 7 cubic, periodic and stoichiometric cells of 180 atoms, with no surface and no hydrogen of their own. A learned potential cooled each from a melt, at 30 K/ps from 1,900 to 700 K, at no pressure. Most compositions were cooled more slowly, but those like this one then tend to crystallise. 5 more of this film's cells were dropped for beginning to crystallise. r²SCAN relaxed the cells to zero pressure, though a cube keeps a shear stress of about 1 GPa, and aged them: it put a vacancy (neutral, and +2) or a proton at each O, or a hydride beside each metal atom, relaxed, undid that and relaxed again, and kept any form that was over 0.04 eV lower with no O–O or metal–metal bond. A wider search can still find lower ones. A sputtered or ALD film isn't made so, and its structure may differ.", "known_errors": "Against PySCF's r²SCAN with all electrons in 11 small molecules, the gradients at In, Ga and Zn were on average 10 to 12% too small with the usual potentials, and 2 to 4% with semicore ones, which free the next s and p shells. With either they were about 4% too small at O, and 3% too large at H. In four cells of amorphous InGaZnO₄, semicore potentials raised In's by 10%, Ga's by 9% and Zn's by 4%. No value here is corrected for that. In five defects' cells with the usual potentials, a cutoff of 600 eV or four k-points moved an element's in r²SCAN by under 1% on average. No larger cell was tried, and no second code has repeated a film.", "lab_check": "Against seven measured couplings of Zn, Ga and O in crystalline oxides and hydroxides, r²SCAN's median miss was 20%, which misses our bar of 15%, LAK's 20% and HSE06's 18%. r²SCAN's were 20 to 26% too small at three Ga, 43% at the one Zn, and up to 17% too large at three O. With semicore potentials, which we tried afterwards, its median miss was 18%. We found none at In or H, or in a film.", "series": "Quadrupole couplings: oxygen vacancies in amorphous In₂O₃", "cell": {"name": "cell 1, site 90", "atoms_with_no_defect": "In72 O108", "side_Å": 13.46, "film's_density_g/cm³": 6.77}, "charge": "+2", "metals_about_the_vacant_site_in_the_perfect_film": "In4", "atoms_within_4_Å_of_the_defect_or_described_below,_by_their_numbers_in_this_cell,_xyz_in_Å": "the vacant site: 0.00 0.00 0.00; O 73: -0.96 1.46 -0.91; O 155: 1.82 0.10 0.80; In 46: -1.99 -0.06 0.18; In 40: 1.09 2.04 0.43; O 172: -1.22 -1.46 1.60; In 61: 0.96 -1.43 1.87; O 147: -1.50 -1.97 -0.89; In 18: 0.05 0.59 -2.59; O 145: 1.94 1.41 -1.65; O 124: 0.84 -1.41 -2.46; O 128: -0.25 2.13 2.05; In 43: 0.44 -2.94 -1.12; O 89: 1.70 -2.93 0.54; In 27: 3.46 0.45 -0.55; O 122: -2.92 0.74 1.94; O 171: 0.44 -0.47 3.62; O 86: -3.50 0.10 -1.31; O 78: -1.47 -0.73 -3.52", "about_this_form": ["The film doesn't go back once this defect is undone, so its changes include a lasting rearrangement."], "nuclei": [{"nucleus": "¹⁷O of atom 73", "is": "the most changed O within 4 Å", "neighbours_(and_how_many_O_each_metal_has)": "In at 2.13 Å (5 O), In at 2.15 Å (6 O), In at 2.51 Å (6 O), In at 2.54 Å (6 O)", "from_the_defect_Å": 1.97, "in_the_perfect_film": "In at 2.10 Å (6 O), In at 2.11 Å (6 O), In at 2.13 Å (6 O)", "moved_from_there_Å": 0.79, "in_the_perfect_film_in_r²SCAN": {"C_Q_MHz": 4.28, "η": 0.74}, "C_Q_MHz": {"r²SCAN": -1.47, "LAK": -1.39, "HSE06": -1.56}, "η": {"r²SCAN": 0.89, "LAK": 0.88, "HSE06": 0.88}}, {"nucleus": "¹¹⁵In of atom 46", "is": "the most changed metal within 4 Å", "neighbours": "O at 2.12, 2.13, 2.14, 2.15 and 2.25 Å; nearest metal In at 3.23 Å", "from_the_defect_Å": 2.0, "in_the_perfect_film": "O at 2.07, 2.11, 2.11, 2.16 and 2.33 Å; nearest metal In at 3.21 Å", "moved_from_there_Å": 0.25, "in_the_perfect_film_in_r²SCAN": {"C_Q_MHz": -246, "η": 0.88}, "C_Q_MHz": {"r²SCAN": -193, "LAK": -190, "HSE06": -204}, "η": {"r²SCAN": 0.87, "LAK": 0.87, "HSE06": 0.86}}], "other_atoms_within_4_Å": {"columns": "the atom (and its neighbours), its distance from the defect in Å, C_Q in MHz in the perfect film in r²SCAN, the same here in r²SCAN, LAK and HSE06, and η here in r²SCAN", "rows": ["O 155 (In3, was In4) 1.99 1.75 4.78 4.39 5.12 0.74", "In 40 (6 O) 2.35 155 291 290 306 0.56", "O 172 (In4) 2.48 1.59 -1.06 1.10 -1.08 0.97", "In 61 (5 O, was 6 O) 2.55 -195 322 318 339 0.30", "O 147 (In4) 2.63 -2.05 2.01 1.97 2.07 0.81", "In 18 (6 O) 2.66 -213 -153 -151 162 0.99", "O 145 (In4) 2.92 2.74 2.59 2.42 2.76 0.40", "O 124 (In4) 2.95 -1.57 -1.96 -1.79 -2.09 0.46", "O 128 (In3) 2.97 4.50 5.01 4.66 5.33 0.46", "In 43 (5 O) 3.18 147 163 160 173 0.64", "O 89 (In4) 3.43 2.98 -2.32 -2.18 -2.44 0.68", "In 27 (5 O) 3.54 160 -170 -169 -179 0.53", "O 122 (In4) 3.58 2.46 -2.45 -2.34 -2.56 0.98", "O 171 (In4) 3.68 2.02 2.14 1.93 2.27 0.65", "O 86 (In4) 3.74 5.56 5.23 4.89 5.52 0.12", "O 78 (In4) 3.89 -1.75 -2.67 -2.68 -2.67 0.62"]}, "run_times": ["r²SCAN ground state, with core levels and field gradients, in VASP, 2 runs (179 to 180 atoms): 531 to 620 s each on 16 vCPUs (Intel Xeon).", "LAK ground state, with core levels and field gradients, in VASP (179 atoms): 835 s on 16 vCPUs (AMD EPYC).", "HSE06 ground state, with core levels and field gradients, in VASP (179 atoms): 3,055 s on 16 vCPUs (AMD EPYC)."]}